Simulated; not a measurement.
{"formula": "FeSi2", "space_group": "C2/m", "property": "electric field gradients and quadrupole couplings", "method": {"name": "r²SCAN", "program": "dft", "known_error": "In our tests on 74 crystals, none a known magnet or with a U, 83 quadrupole couplings lay typically 10% from the measured ones, but small ones can be far off, and in four salts with nearly degenerate d orbitals Fe's Mössbauer splittings were mostly 1.6 to 3 times too large."}, "notes": ["The gradients are for atoms at rest. Vzz is the tensor's principal value of largest size. A site's number counts its element's sites in the structure's order.", "The gradients are those of the magnetic state, whose order, uneven filling of the orbitals or slight distortion can give a site a gradient or an asymmetry that the structure's symmetry forbids. Where it makes a site's atoms differ, the largest is given.", "The remaining notes are on the crystal's structure and ground state.", "r²SCAN puts the magnetic metals Cr, Fe and Co too low in energy beside many of their compounds, so one that has been made can seem unstable, most of all where that element is among its competing phases."], "caution": "Some of these results are doubtful; see the notes after them.", "values": {"sites": {"Fe": {"Vzz_1e21_V_per_m2": -6.68, "asymmetry": 0.65, "Vzz_axis": "towards a neighbouring Si"}, "Si1": {"Vzz_1e21_V_per_m2": -4.09, "asymmetry": 0.86}, "Si2": {"Vzz_1e21_V_per_m2": -2.92, "asymmetry": 0.29}}}, "structure": {"cell": {"a": 8.35, "b": 2.814, "c": 7.014, "beta": 118.8}, "sites": [["Fe", "4i", 0.1512, 0, 0.1966], ["Si", "4i", 0.1491, 0, 0.5402], ["Si", "4i", 0.3957, 0, 0.1022]], "relaxed_in": "r²SCAN", "starting_structure": "a calculated one from the Alexandria database"}, "ground_state": {"method": "r²SCAN", "program": "dft", "energy_above_hull_meV_per_atom": 136, "magnetic_order": "ferromagnetic", "kind_of_order_is_decided_in_this_method": false}, "notes_on_the_results": {"notes": ["By Löwdin's projections, Fe's d orbitals hold 7.17 electrons, and dxy + dx²−y² − (dxz + dyz)/2 − dz² is −0.20, with z along the axis of Vzz. These counts move charge from anions to cations, so they compare only between sites with like neighbours, and to about 0.03 electron. A positive imbalance makes Vzz more positive, but uneven p orbitals, which aren't counted, often outweigh it.", "At Si1 and Si2, a coarser mesh of k-points may change the gradient by up to a quarter, or by 0.04 × 10²¹ V/m² where it is small.", "Where the asymmetry is near 1, Vzz's sign and axis say little.", "The remaining notes are on the crystal's structure and ground state.", "The crystal lies 136 meV per atom above another structure of this formula, a measured one (COD 2106045) in space group Cmce.", "The magnetic order is undecided, since the lowest states are too close to rank with confidence. DFT often gives a metal weak moments that the real one lacks, so this one's may not be real."]}, "run_times": {"this_property": ["r²SCAN single point with electric field gradients, 2 runs (6 atoms, spin-polarised): 54 s (2,688 k-points) and 1.8 min (5,400 k-points) on 16 vCPUs (Intel Xeon).", "r²SCAN single point (6 atoms, 1,200 k-points, spin-polarised): 38 s on 16 vCPUs (Intel Xeon).", "Together these used 53 vCPU-minutes."]}}